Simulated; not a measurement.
{"material": "amorphous Dy₀.₈Hf₀.₂O₁.₆ on monolayer WSe₂", "family": "amorphous insulators on monolayer channels", "design": {"channel": "WSe2", "host": "Dy", "guest": "Hf", "share": 0.2, "nitrogen": 0}, "what": "one cell of amorphous Dy₀.₈Hf₀.₂O₁.₆", "formula": "Dy32Hf8O64", "method": "Quenched from the melt with the learned potential PET-MAD, which also gave the vibrations, and relaxed with its cell in r²SCAN (our DFT code). The gap with vibrations is from one snapshot, so its difference from the gap at rest is noisy. A gap is at Γ. It passes over one filled level for every 20 anions, and up to as many empty ones that are spread over fewer than ten atoms. The optical permittivity is from r²SCAN in VASP.", "check_against_measurements": {"summary": "This method failed its check, against 20 barriers for holes by photoemission on MoS₂ and WS₂ of one or more layers. A change of insulator was 1.31 eV off (root mean square), where 0.5 was allowed and predicting no change gives 1.28. The values were 1.0 eV off, and the worst, one each of TiO₂ and ZnO, 2.5 eV. Three changes of channel on silica were 0.95 eV off, against 0.57. Six conduction edges by internal photoemission were from 0.4 eV too low to 1.4 eV too high. These figures are from before hydrogen was tethered to the anions in the melt. The channel's gap, which the barrier for electrons subtracts, is unchecked, as are the density, the permittivity and the bonds.", "properties": {}}, "known_limit": "Where our DFT code holds a lanthanide's 4f shell in the core, it uses pslibrary's PAW files with an added f projector. That projector was set by agreement with VASP, so a repeat in VASP isn't wholly independent.", "caveats": ["The learned potential treated Dy as Y. DFT has Dy with its 4f shell in the core, so the edges leave out any 4f levels.", "By our own rule, a cell is partly crystallised if its cations' strongest Bragg peak is over half a perfect crystal's. Glassy ones have 0.15 to 0.4 of it, and some lie between.", "The hybrid's gaps of these glasses can miss those of real films by about 2 eV either way. Silica's is 9.9 eV against a measured 8.9 (Afanas'ev and Stesmans, 2000)."], "quench_ps": 13.8, "partly_crystallised": true, "density_g_cm3": 8.456, "optical_permittivity_zz": 3.914, "gap_ev": {"r2scan": 3.952, "hse06": 4.969, "dielectric_dependent_pbe0": 5.755, "dielectric_dependent_pbe0_with_vibrations": 5.488}, "cations": {"Dy": {"anions_around": 6.375, "median_bond_angstrom": 2.29}, "Hf": {"anions_around": 6.375, "median_bond_angstrom": 2.113}}, "largest_force_left_ev_angstrom": 0.048, "structure_from_learned_potential": {"lattice_angstrom": [[11.525, 0.0, 0.0], [0.0, 11.525, 0.0], [0.0, 0.0, 11.525]], "sites_fractional": [["O", 0.9316, 0.6821, 0.3871], ["Dy", 0.5161, 0.2652, 0.1092], ["Dy", 0.3038, 0.8567, 0.6322], ["Dy", 0.1659, 0.584, 0.6102], ["O", 0.229, 0.7501, 0.489], ["O", 0.4262, 0.337, 0.5506], ["O", 0.9367, 0.9224, 0.9392], ["Dy", 0.8474, 0.9991, 0.089], ["Dy", 0.5273, 0.6634, 0.1931], ["Hf", 0.3226, 0.6979, 0.9035], ["O", 0.0009, 0.2322, 0.5995], ["O", 0.3921, 0.5339, 0.8916], ["Dy", 0.5745, 0.9234, 0.9991], ["Dy", 0.1965, 0.6145, 0.3116], ["O", 0.6792, 0.3366, 0.9666], ["O", 0.3791, 0.559, 0.2761], ["O", 0.7345, 0.8491, 0.1128], ["O", 0.0259, 0.4531, 0.6063], ["Dy", 0.0601, 0.7852, 0.8154], ["O", 0.8395, 0.2263, 0.4151], ["Dy", 0.5989, 0.1968, 0.8561], ["Dy", 0.8887, 0.8048, 0.5502], ["O", 0.7736, 0.3949, 0.6133], ["O", 0.4862, 0.8383, 0.6544], ["O", 0.2309, 0.0138, 0.5386], ["Hf", 0.8271, 0.215, 0.5966], ["O", 0.0176, 0.9322, 0.4749], ["Hf", 0.5972, 0.3652, 0.5846], ["O", 0.7256, 0.9028, 0.6504], ["Dy", 0.6454, 0.7458, 0.7004], ["O", 0.0104, 0.6843, 0.6578], ["O", 0.9491, 0.3896, 0.8279], ["Dy", 0.871, 0.0259, 0.3808], ["O", 0.9568, 0.428, 0.3507], ["O", 0.7043, 0.8553, 0.8616], ["O", 0.1875, 0.7847, 0.236], ["O", 0.5293, 0.4594, 0.111], ["Dy", 0.5081, 0.0163, 0.2859], ["O", 0.7719, 0.6482, 0.5854], ["O", 0.6209, 0.4178, 0.4187], ["O", 0.8626, 0.0523, 0.5683], ["Hf", 0.0839, 0.3261, 0.7348], ["Dy", 0.8594, 0.2693, 0.9424], ["O", 0.506, 0.223, 0.3001], ["Hf", 0.3357, 0.1572, 0.5322], ["O", 0.9612, 0.1616, 0.0658], ["Dy", 0.9288, 0.2919, 0.2277], ["O", 0.063, 0.1865, 0.3046], ["O", 0.9497, 0.9038, 0.7142], ["Dy", 0.5795, 0.4947, 0.9094], ["O", 0.4653, 0.0424, 0.4778], ["O", 0.7763, 0.8603, 0.3965], ["Dy", 0.3047, 0.8711, 0.1216], ["O", 0.1807, 0.9643, 0.7828], ["O", 0.7009, 0.0787, 0.288], ["O", 0.5275, 0.0235, 0.8406], ["O", 0.7057, 0.6014, 0.8144], ["O", 0.9412, 0.6462, 0.8797], ["O", 0.3851, 0.8625, 0.9337], ["Dy", 0.8158, 0.531, 0.4327], ["O", 0.3052, 0.0023, 0.2733], ["O", 0.7196, 0.1373, 0.7241], ["O", 0.1595, 0.5145, 0.1543], ["O", 0.2723, 0.2409, 0.39], ["O", 0.9073, 0.4095, 0.073], ["Dy", 0.881, 0.5429, 0.7212], ["Dy", 0.1713, 0.9007, 0.38], ["Dy", 0.0966, 0.331, 0.4548], ["Dy", 0.0247, 0.5612, 0.0327], ["O", 0.213, 0.2542, 0.6194], ["O", 0.7314, 0.3165, 0.2105], ["Dy", 0.3526, 0.3321, 0.7588], ["Hf", 0.6714, 0.2409, 0.3527], ["O", 0.4261, 0.25, 0.9264], ["Dy", 0.0562, 0.0445, 0.6312], ["O", 0.337, 0.3141, 0.1685], ["Dy", 0.344, 0.0659, 0.8784], ["O", 0.9372, 0.9146, 0.234], ["O", 0.9411, 0.1343, 0.8001], ["O", 0.4902, 0.851, 0.1877], ["Dy", 0.228, 0.1634, 0.2118], ["Hf", 0.8396, 0.766, 0.264], ["O", 0.2452, 0.7162, 0.7422], ["Dy", 0.7906, 0.7258, 0.9661], ["O", 0.2046, 0.4522, 0.7521], ["O", 0.5065, 0.0734, 0.0932], ["O", 0.5497, 0.3731, 0.7541], ["O", 0.4107, 0.1444, 0.6962], ["O", 0.2282, 0.0435, 0.0422], ["O", 0.3751, 0.678, 0.0738], ["Dy", 0.3936, 0.3874, 0.3642], ["O", 0.6419, 0.2083, 0.534], ["O", 0.8865, 0.6493, 0.1224], ["O", 0.2192, 0.4806, 0.448], ["Dy", 0.7427, 0.4937, 0.1381], ["Dy", 0.0761, 0.0734, 0.9275], ["Dy", 0.5689, 0.0189, 0.6351], ["O", 0.7426, 0.0858, 0.9496], ["O", 0.1647, 0.702, 0.9644], ["O", 0.1809, 0.2202, 0.8478], ["Hf", 0.8147, 0.9898, 0.7912], ["O", 0.6454, 0.6298, 0.0387], ["O", 0.7135, 0.6188, 0.2844], ["Dy", 0.3337, 0.4859, 0.0875]]}, "structure_after_r2scan": {"lattice_angstrom": [[11.543, -0.273, 0.044], [-0.273, 11.082, -0.469], [0.044, -0.469, 11.774]], "sites_fractional": [["O", 0.8675, 0.7453, 0.3822], ["Dy", 0.5217, 0.2519, 0.0984], ["Dy", 0.3622, 0.8634, 0.6758], ["Dy", 0.1825, 0.5937, 0.6144], ["O", 0.2653, 0.7457, 0.5265], ["O", 0.4577, 0.3288, 0.5083], ["O", 0.9184, 0.9314, 0.9373], ["Dy", 0.8273, 0.0352, 0.0926], ["Dy", 0.4895, 0.648, 0.1899], ["Hf", 0.2949, 0.6564, 0.9088], ["O", 0.0203, 0.2145, 0.6097], ["O", 0.3793, 0.4964, 0.9149], ["Dy", 0.546, 0.8785, 0.9945], ["Dy", 0.1573, 0.5734, 0.3017], ["O", 0.6549, 0.3297, 0.9597], ["O", 0.3439, 0.532, 0.2637], ["O", 0.7067, 0.8773, 0.1034], ["O", 0.0324, 0.4485, 0.6224], ["Dy", 0.0696, 0.8008, 0.8179], ["O", 0.8771, 0.2596, 0.4529], ["Dy", 0.5806, 0.1445, 0.8301], ["Dy", 0.9207, 0.8193, 0.5556], ["O", 0.7653, 0.3431, 0.6977], ["O", 0.5289, 0.8195, 0.6088], ["O", 0.2852, 0.0033, 0.5822], ["Hf", 0.8374, 0.1911, 0.6114], ["O", 0.0639, 0.9558, 0.4788], ["Hf", 0.6035, 0.3481, 0.6072], ["O", 0.7644, 0.8641, 0.6482], ["Dy", 0.6555, 0.716, 0.6895], ["O", 0.027, 0.6956, 0.655], ["O", 0.9742, 0.4201, 0.8523], ["Dy", 0.9375, 0.0624, 0.3663], ["O", 0.9892, 0.475, 0.3559], ["O", 0.6846, 0.8495, 0.8499], ["O", 0.1737, 0.7601, 0.2722], ["O", 0.5185, 0.4551, 0.1109], ["Dy", 0.5083, 0.0031, 0.2742], ["O", 0.7962, 0.6288, 0.5848], ["O", 0.6742, 0.4204, 0.469], ["O", 0.841, 0.0256, 0.5186], ["Hf", 0.0909, 0.3392, 0.7473], ["Dy", 0.8377, 0.2836, 0.9181], ["O", 0.5718, 0.2038, 0.2711], ["Hf", 0.3737, 0.1636, 0.5395], ["O", 0.9477, 0.1926, 0.0454], ["Dy", 0.9453, 0.3288, 0.2023], ["O", 0.0599, 0.2054, 0.2965], ["O", 0.9748, 0.9311, 0.7174], ["Dy", 0.5737, 0.4946, 0.9055], ["O", 0.4754, 0.0375, 0.4585], ["O", 0.6648, 0.9121, 0.3456], ["Dy", 0.2658, 0.8349, 0.129], ["O", 0.1889, 0.979, 0.8106], ["O", 0.8162, 0.1632, 0.2486], ["O", 0.4682, 0.9852, 0.8186], ["O", 0.7186, 0.5945, 0.8225], ["O", 0.9366, 0.6673, 0.8731], ["O", 0.3632, 0.8248, 0.949], ["Dy", 0.8082, 0.5556, 0.4044], ["O", 0.3066, 0.9806, 0.2738], ["O", 0.7122, 0.0866, 0.7039], ["O", 0.1184, 0.4665, 0.135], ["O", 0.2727, 0.2097, 0.408], ["O", 0.8725, 0.4219, 0.0602], ["Dy", 0.8866, 0.5426, 0.7213], ["Dy", 0.2276, 0.8843, 0.4192], ["Dy", 0.0687, 0.3329, 0.4633], ["Dy", 0.9995, 0.5624, 0.0127], ["O", 0.2426, 0.2396, 0.6493], ["O", 0.7714, 0.4009, 0.2652], ["Dy", 0.3573, 0.3385, 0.7808], ["Hf", 0.7141, 0.2635, 0.3637], ["O", 0.4221, 0.2354, 0.9242], ["Dy", 0.116, 0.0554, 0.6497], ["O", 0.3435, 0.2811, 0.1818], ["Dy", 0.3316, 0.051, 0.9311], ["O", 0.9035, 0.9305, 0.226], ["O", 0.9245, 0.151, 0.7928], ["O", 0.4599, 0.8342, 0.1697], ["Dy", 0.2224, 0.1379, 0.2277], ["Hf", 0.7759, 0.8019, 0.2529], ["O", 0.2541, 0.7222, 0.7581], ["Dy", 0.7828, 0.74, 0.9597], ["O", 0.2149, 0.474, 0.7623], ["O", 0.4806, 0.0532, 0.0686], ["O", 0.5209, 0.457, 0.725], ["O", 0.4884, 0.2116, 0.6818], ["O", 0.1896, 0.0274, 0.0608], ["O", 0.3246, 0.6429, 0.0823], ["Dy", 0.3664, 0.3791, 0.3662], ["O", 0.6714, 0.1898, 0.5171], ["O", 0.8512, 0.664, 0.1148], ["O", 0.2162, 0.4691, 0.4494], ["Dy", 0.7188, 0.507, 0.1299], ["Dy", 0.0607, 0.092, 0.9303], ["Dy", 0.6429, 0.9727, 0.5336], ["O", 0.7325, 0.0911, 0.9343], ["O", 0.1436, 0.7036, 0.9722], ["O", 0.169, 0.2441, 0.8679], ["Hf", 0.8145, 0.9779, 0.7943], ["O", 0.603, 0.6603, 0.023], ["O", 0.6718, 0.6384, 0.273], ["Dy", 0.3083, 0.4423, 0.0858]]}, "run_times": ["r²SCAN and HSE06 on the channel in our DFT code, 2 runs (3 to 12 atoms): 24 to 45 s each on 16 vCPUs (AMD EPYC, Intel Xeon).", "melt, quench and vibrations of the glass with PET-MAD, 6 runs (104 atoms): 1,430 to 1,929 s each on 4 vCPUs (AMD EPYC).", "r²SCAN relaxation of the glass in our DFT code, 6 runs (104 atoms): 166 to 786 s each on 16 vCPUs (AMD EPYC, Intel Xeon).", "levels of the glass in our DFT code, once with HSE06 and twice with dielectric-dependent PBE0, 6 runs (104 atoms): 301 to 602 s each on 16 vCPUs (AMD EPYC, Intel Xeon).", "melt and quench of the film with PET-MAD, 16 runs (129 atoms): 1,291 to 2,322 s each on 4 vCPUs (AMD EPYC, Intel Xeon).", "relaxation of the sheet on the film with PET-MAD and D3, 16 runs (165 atoms): 507 to 794 s each on 4 vCPUs (AMD EPYC).", "r²SCAN+rVV10 relaxation of the stack in our DFT code, 16 runs (165 atoms): 110 to 261 s each on 16 vCPUs (AMD EPYC, Intel Xeon)."]}